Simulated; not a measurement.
{"formula": "Ag5Zn6Ga", "space_group": "Immm", "property": "Bader charges", "method": {"name": "r²SCAN, with Bader's analysis of the density", "program": "our DFT code", "known_error": "In our tests on over 100 crystals, our DFT code's and VASP's mean charges of an element differed by 0.01 e in the median, and by about 0.3 e at most, in perchlorates, where our DFT code's match a calculation with all the electrons."}, "notes": ["Sites are numbered by element in the order of the structure's list, and are given only where an element's atoms differ by 0.05 e or more.", "A Bader charge is not an oxidation state: in a salt it's usually smaller, and in an alloy it also counts how the atoms share the space.", "Our own script averages the atoms' charges, and gives any maximum of the density on a bond between two like atoms of a non-metal or metalloid to those atoms.", "Electrons between the atoms, as in an electride, count as an atom's unless the density has a maximum there."], "values": {"mean_charges_e": {"Ag": -0.27, "Zn": 0.24, "Ga": -0.08}, "charges_of_unlike_sites_e": {"Ag1": -0.25, "Ag2": -0.31, "Ag3": -0.25}, "mean_basin_volumes_Å3": {"Ag": 17.7, "Zn": 13.6, "Ga": 16.4}}, "structure": {"cell": {"a": 4.103, "b": 7.309, "c": 12.42}, "sites": [["Ag", "2a", 0, 0, 0], ["Ag", "4i", 0, 0, 0.3313], ["Ag", "4j", 0.5, 0, 0.1643], ["Zn", "4h", 0, 0.2454, 0.5], ["Zn", "8l", 0, 0.2518, 0.1658], ["Ga", "2d", 0.5, 0, 0.5]], "relaxed_in": "r²SCAN", "starting_structure": "a calculated one from the Alexandria database"}, "ground_state": {"method": "r²SCAN", "program": "our DFT code", "energy_above_hull_meV_per_atom": 42, "magnetic_order": "none"}, "notes_on_the_results": {"notes": ["The remaining notes are on the crystal's structure and ground state.", "The crystal's relaxation began in space group C2/m with 12 atoms in the primitive cell, and ended within 0.03 Å of the higher symmetry of space group Immm."]}, "run_times": {"this_property": ["Our DFT code, r²SCAN single point with Bader charges (12 atoms, 480 k-points): 56 s on 4 vCPUs (Intel Xeon)."]}}